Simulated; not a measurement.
{"material": "amorphous SiO₂/largely crystalline HfO₂ with an oxide layer of 75% Nd and 25% In", "family": "dipole layers between amorphous silica and largely crystalline hafnia", "design": {"dopant": "In", "codopant": "Nd", "share": 75}, "added_cations_1e14_per_cm2": {"In": 1.81, "Nd": 5.44}, "method": "Learned potentials made this structure. NEP89 quenched the two films, and PET-MAD relaxed them, and then, with every mass set to 25 u, melted the middle of the stack at 5000 K, held it at 3200 K for 4.5 ps, cooled it to 1400 K in 9 ps and then to 100 K, and relaxed it. r²SCAN in our DFT code at 500 eV (PAW, Γ point, dipole correction) then relaxed it for up to 12 steps, towards 0.12 eV/Å. Atoms tagged 0 stayed where the potentials put them, and those tagged 2 moved as one body. The undoped stacks' and crystalline oxides' values were calculated beforehand in our DFT code, with the same PAW files. A threshold shift is the vacuum step of a blank, which is the same stack with a layer of HfO₂, less this stack's. The learned potential is poor for open 4f shells, so it melted La in place of Nd, and only the DFT relaxation tells the two apart. There Nd is trivalent, with its 4f electrons held in the core, so their levels are left out of the gap.", "check_against_measurements": "This method missed its check: for six elements, differences between mean shifts were 0.32 V off, where 0.25 was allowed and predicting no change gives 0.44. That supports a large change's direction, and not its size. The other quantities are unchecked. No measured shift was compared for In. No measured shift was compared for Nd.", "limits": "There is no silicon channel, gate metal or fixed charge, and the layer was put at the interface by hand. The potentials have no explicit long-range electrostatics. PET-MAD's energies favour large dipoles more than r²SCAN's do, so it probably exaggerates differences between layers. The slab's free faces can set its gap. The melt's height is fixed by an assumed volume for each oxide, which the added thickness mostly repeats.", "note": "This is one small glass. Its step scatters from glass to glass by 0.6 to 1.2 V, depending on the layer, so only the mean of many is a prediction. A state's shares are as our DFT code divides it among the atoms, and another division would give other shares.", "caution": "Some of these results are doubtful; see the notes after them.", "zero_of_the_shifts": "The blank only adds HfO₂ to HfO₂, which should shift nothing, yet its vacuum step lies 0.26 ± 0.05 V from that of the stack with no layer, for an unknown cause. So the zero of these shifts is unsure by about that much, and those from the blank were mostly more negative than the measured ones.", "threshold_shift_of_all_cells_V": {"mean": -0.506, "standard_error": 0.07, "cells": 128, "mean_from_the_stack_with_no_layer": -0.242}, "r2SCAN": {"vacuum_step_hafnia_less_silica_eV": -0.583, "slab_gap_eV": 3.702, "highest_filled_state_shares": {"O": 0.95, "Si": 0.0, "Hf": 0.03, "In": 0.0, "Nd": 0.02}, "lowest_empty_state_shares": {"O": 0.56, "Si": 0.06, "Hf": 0.02, "In": 0.33, "Nd": 0.02}, "threshold_shift_V": -0.471, "largest_force_left_eV_per_angstrom": 0.071, "dopants": {"In": {"effective_coordination_number": 4.69, "oxygen_bond_angstrom": 2.107, "share_of_its_oxygens_on_Si": 0.5, "share_of_its_oxygens_on_Hf": 0.5}, "Nd": {"effective_coordination_number": 6.11, "oxygen_bond_angstrom": 2.441, "share_of_its_oxygens_on_Si": 0.48, "share_of_its_oxygens_on_Hf": 0.59}}, "Si_O_Si_bridges": 41, "oxygens_on_one_Si": 14, "O_O_bonds": 0}, "structure_from_the_learned_potentials": {"cell_angstrom": [10.5, 10.5, 29.0], "elements": "O Si O O O Si Si Si Si O O Si O O Si O O Si O O O Si O O O O O Si Si Si O O O O O Si O Si O Si O O O Si Si O O O Si Si O O Si O Si O O O O O O Si O O Si O O O O O O Si Hf O O Hf O Hf O Hf O O Hf O Hf O O O O O Hf Hf Hf O O Hf O O O Hf O Hf O Hf O O O O Hf Hf Hf Hf O Hf O O O Hf O O O O O Hf O Hf O O O O Hf O O O O Hf O O O O O Hf O O O O In O O O O In Nd O O O O Nd Nd O Nd Nd Nd O", "tags": "00010110100001111010110111100011010001011100000110011110100001100101011122221121112222111111222122112222111122111222211221212211111221112122221111111111111111111111", "positions_angstrom": [[9.705, 2.914, 5.375], [5.353, 4.503, 6.786], [2.316, 9.972, 5.9], [6.175, 3.747, 10.698], [0.91, 6.389, 7.716], [0.04, 4.843, 10.401], [5.475, 10.435, 11.782], [0.956, 6.766, 6.116], [1.498, 8.279, 11.302], [6.154, 0.969, 7.981], [7.594, 1.298, 5.813], [10.492, 2.656, 8.525], [0.578, 3.699, 7.43], [8.241, 8.331, 10.552], [5.156, 2.551, 11.083], [1.836, 7.309, 10.118], [1.451, 9.739, 10.545], [9.18, 1.547, 6.152], [5.191, 10.032, 10.204], [6.654, 5.392, 6.406], [6.154, 1.426, 11.694], [8.074, 2.103, 16.023], [1.204, 1.643, 8.903], [6.079, 4.485, 13.454], [8.427, 7.854, 13.247], [9.485, 1.228, 15.886], [9.026, 10.162, 12.458], [7.882, 5.614, 7.412], [3.874, 9.891, 6.436], [2.011, 6.292, 8.901], [6.986, 1.31, 15.144], [6.708, 6.214, 10.197], [5.508, 2.968, 6.269], [3.388, 5.241, 13.384], [10.183, 0.298, 5.802], [0.75, 9.684, 6.365], [4.953, 0.424, 5.734], [8.123, 6.948, 9.72], [9.308, 1.839, 7.75], [4.555, 4.09, 13.552], [9.862, 0.566, 10.224], [4.115, 3.122, 12.197], [0.666, 5.363, 5.293], [6.073, 1.426, 6.416], [3.725, 6.947, 6.599], [9.153, 5.271, 6.567], [5.13, 4.514, 8.407], [1.548, 4.942, 9.697], [9.819, 0.963, 11.84], [10.303, 4.247, 6.109], [4.221, 5.457, 6.141], [9.928, 3.47, 9.784], [0.71, 0.126, 9.371], [0.154, 4.671, 11.977], [6.335, 4.771, 9.496], [3.804, 10.355, 8.001], [0.849, 1.067, 12.453], [2.442, 7.147, 5.663], [4.506, 8.368, 6.362], [0.769, 9.697, 7.998], [0.193, 8.203, 5.899], [8.067, 8.916, 12.063], [6.542, 9.358, 12.33], [7.91, 7.113, 8.062], [4.909, 0.551, 8.95], [2.682, 8.424, 12.398], [7.689, 4.542, 8.633], [4.432, 1.92, 9.759], [3.37, 6.848, 8.195], [4.281, 0.161, 12.833], [9.466, 6.066, 10.055], [10.003, 7.437, 13.675], [1.014, 6.571, 23.268], [1.006, 2.569, 21.7], [1.014, 5.094, 21.884], [4.512, 1.317, 23.281], [1.468, 10.336, 17.202], [2.244, 8.469, 16.576], [2.764, 5.421, 23.7], [1.089, 10.193, 19.219], [2.852, 3.669, 20.138], [8.373, 3.613, 15.535], [6.262, 3.98, 22.174], [6.264, 0.169, 23.707], [1.011, 1.314, 23.28], [8.01, 10.348, 21.886], [6.2, 9.23, 19.948], [10.429, 1.312, 18.927], [2.744, 8.954, 20.038], [6.309, 1.524, 19.783], [4.23, 2.151, 19.533], [4.445, 7.946, 19.494], [8.013, 6.57, 23.271], [4.509, 7.818, 21.693], [1.012, 10.349, 21.879], [0.918, 1.689, 16.35], [2.761, 2.611, 23.655], [8.008, 2.571, 21.695], [3.091, 9.32, 14.975], [8.09, 8.137, 19.477], [6.265, 7.86, 23.648], [8.012, 1.319, 23.279], [4.513, 10.345, 21.892], [2.762, 3.979, 22.179], [8.217, 9.504, 18.076], [7.663, 1.825, 17.625], [4.612, 3.477, 18.081], [9.295, 6.592, 19.104], [6.262, 9.232, 22.176], [9.762, 9.235, 22.165], [5.872, 7.527, 16.349], [1.067, 2.929, 19.53], [7.698, 4.456, 18.099], [4.513, 6.565, 23.276], [2.756, 7.863, 23.646], [9.755, 2.615, 23.657], [8.008, 7.82, 21.686], [0.666, 6.772, 19.631], [6.167, 9.622, 16.475], [9.764, 5.426, 23.698], [4.512, 5.094, 21.885], [1.944, 2.694, 17.692], [9.763, 7.866, 23.636], [5.743, 5.121, 18.498], [4.509, 2.567, 21.695], [2.761, 9.231, 22.171], [4.621, 0.771, 17.925], [4.053, 3.226, 14.836], [5.132, 5.678, 16.652], [6.411, 7.123, 18.655], [7.874, 2.949, 19.455], [9.764, 0.171, 23.696], [6.263, 5.419, 23.699], [2.429, 1.137, 19.766], [9.946, 9.045, 20.086], [6.483, 0.144, 18.345], [2.758, 0.169, 23.699], [9.702, 3.698, 20.063], [8.012, 5.098, 21.883], [1.015, 7.82, 21.682], [6.259, 2.612, 23.65], [9.761, 3.982, 22.18], [6.298, 4.022, 20.141], [1.05, 5.142, 18.592], [5.362, 7.603, 14.51], [1.068, 8.017, 18.211], [3.48, 7.238, 13.963], [2.256, 6.702, 15.665], [0.252, 7.751, 12.212], [2.126, 1.32, 14.829], [0.021, 8.482, 14.809], [2.272, 10.333, 13.324], [8.289, 4.232, 13.185], [4.041, 6.088, 19.266], [9.82, 5.938, 14.239], [7.873, 7.259, 16.201], [4.012, 8.263, 17.495], [2.899, 4.668, 16.834], [4.631, 0.873, 15.502], [0.839, 3.611, 15.497], [1.557, 3.402, 13.384], [8.43, 9.492, 15.577], [9.34, 5.484, 16.712], [9.113, 2.296, 12.352]]}, "structure_after_r2SCAN": {"cell_angstrom": [10.5, 10.5, 29.0], "elements": "O Si O O O Si Si Si Si O O Si O O Si O O Si O O O Si O O O O O Si Si Si O O O O O Si O Si O Si O O O Si Si O O O Si Si O O Si O Si O O O O O O Si O O Si O O O O O O Si Hf O O Hf O Hf O Hf O O Hf O Hf O O O O O Hf Hf Hf O O Hf O O O Hf O Hf O Hf O O O O Hf Hf Hf Hf O Hf O O O Hf O O O O O Hf O Hf O O O O Hf O O O O Hf O O O O O Hf O O O O In O O O O In Nd O O O O Nd Nd O Nd Nd Nd O", "tags": "00010110100001111010110111100011010001011100000110011110100001100101011122221121112222111111222122112222111122111222211221212211111221112122221111111111111111111111", "positions_angstrom": [[9.705, 2.914, 5.375], [5.353, 4.503, 6.786], [2.316, 9.972, 5.9], [6.163, 3.772, 10.678], [0.91, 6.389, 7.716], [0.063, 4.84, 10.407], [5.577, 10.457, 11.714], [0.956, 6.766, 6.116], [1.524, 8.308, 11.255], [6.154, 0.969, 7.981], [7.594, 1.298, 5.813], [10.492, 2.656, 8.525], [0.578, 3.699, 7.43], [8.332, 8.347, 10.525], [5.182, 2.54, 11.033], [1.738, 7.363, 10.034], [1.412, 9.782, 10.541], [9.18, 1.547, 6.152], [5.234, 10.008, 10.164], [6.654, 5.392, 6.406], [6.241, 1.437, 11.551], [8.083, 2.094, 15.737], [1.204, 1.643, 8.903], [6.111, 4.479, 13.354], [8.526, 7.948, 13.234], [9.482, 1.211, 15.587], [9.195, 10.192, 12.427], [7.882, 5.614, 7.412], [3.874, 9.891, 6.436], [2.011, 6.292, 8.901], [6.957, 1.312, 14.9], [6.731, 6.236, 10.191], [5.508, 2.968, 6.269], [3.444, 5.277, 13.048], [10.183, 0.298, 5.802], [0.75, 9.684, 6.365], [4.953, 0.424, 5.734], [8.152, 6.958, 9.715], [9.308, 1.839, 7.75], [4.577, 4.14, 13.412], [9.816, 0.605, 10.157], [4.138, 3.051, 12.155], [0.666, 5.363, 5.293], [6.073, 1.426, 6.416], [3.725, 6.947, 6.599], [9.153, 5.271, 6.567], [5.13, 4.514, 8.407], [1.578, 4.95, 9.713], [9.837, 1.067, 11.766], [10.303, 4.247, 6.109], [4.221, 5.457, 6.141], [9.936, 3.485, 9.767], [0.68, 0.142, 9.354], [0.159, 4.64, 11.975], [6.336, 4.795, 9.493], [3.804, 10.355, 8.001], [0.893, 1.27, 12.283], [2.442, 7.147, 5.663], [4.506, 8.368, 6.362], [0.769, 9.697, 7.998], [0.193, 8.203, 5.899], [8.195, 8.982, 12.018], [6.683, 9.442, 12.283], [7.91, 7.113, 8.062], [4.909, 0.551, 8.95], [2.797, 8.495, 12.212], [7.689, 4.542, 8.633], [4.412, 1.911, 9.732], [3.37, 6.848, 8.195], [4.378, 0.215, 12.745], [9.479, 6.058, 10.064], [10.071, 7.448, 13.676], [0.982, 6.631, 22.9], [0.973, 2.629, 21.332], [0.981, 5.154, 21.516], [4.48, 1.377, 22.913], [1.527, 10.322, 16.904], [2.142, 8.45, 16.193], [2.731, 5.48, 23.332], [1.107, 10.204, 18.881], [2.826, 3.757, 19.769], [8.392, 3.617, 15.301], [6.229, 4.04, 21.806], [6.231, 0.229, 23.339], [0.978, 1.374, 22.912], [7.977, 10.408, 21.518], [6.184, 9.296, 19.588], [10.525, 1.409, 18.321], [2.722, 9.02, 19.68], [6.249, 1.595, 19.451], [4.172, 2.206, 19.163], [4.399, 7.973, 19.101], [7.98, 6.63, 22.903], [4.476, 7.878, 21.325], [0.98, 10.409, 21.511], [0.911, 1.711, 16.202], [2.728, 2.671, 23.287], [7.975, 2.63, 21.327], [3.125, 9.381, 14.73], [8.071, 8.19, 19.11], [6.232, 7.92, 23.28], [7.979, 1.379, 22.911], [4.48, 10.405, 21.524], [2.73, 4.038, 21.811], [8.202, 9.594, 17.744], [7.675, 1.869, 17.341], [4.656, 3.524, 17.741], [9.303, 6.644, 18.806], [6.229, 9.292, 21.808], [9.729, 9.295, 21.797], [5.876, 7.573, 16.038], [1.066, 2.97, 19.176], [7.68, 4.519, 17.772], [4.48, 6.625, 22.908], [2.723, 7.923, 23.278], [9.722, 2.674, 23.289], [7.975, 7.88, 21.318], [0.673, 6.756, 19.318], [6.135, 9.658, 16.177], [9.731, 5.485, 23.33], [4.479, 5.154, 21.517], [2.137, 2.685, 17.424], [9.73, 7.925, 23.268], [5.744, 5.175, 18.141], [4.476, 2.626, 21.327], [2.728, 9.291, 21.803], [4.577, 0.801, 17.612], [3.944, 3.37, 14.704], [5.119, 5.733, 16.309], [6.358, 7.168, 18.372], [7.822, 3.012, 19.122], [9.731, 0.23, 23.328], [6.23, 5.479, 23.331], [2.375, 1.176, 19.499], [9.903, 9.161, 19.718], [6.45, 0.205, 18.034], [2.725, 0.228, 23.331], [9.675, 3.701, 19.695], [7.979, 5.157, 21.515], [0.982, 7.879, 21.314], [6.226, 2.671, 23.282], [9.728, 4.042, 21.812], [6.265, 4.104, 19.794], [0.972, 5.137, 18.207], [5.486, 7.636, 14.167], [1.09, 7.999, 17.917], [3.587, 7.24, 13.712], [2.303, 6.654, 15.32], [0.359, 7.75, 12.245], [2.147, 1.389, 14.632], [0.097, 8.448, 14.852], [2.328, 10.446, 13.098], [8.331, 4.272, 13.092], [3.953, 6.12, 18.853], [9.807, 5.944, 14.161], [7.889, 7.308, 16.039], [3.963, 8.271, 17.136], [2.916, 4.729, 16.649], [4.592, 0.902, 15.268], [0.784, 3.652, 15.406], [1.662, 3.454, 13.354], [8.387, 9.558, 15.355], [9.368, 5.471, 16.515], [9.011, 2.323, 12.253]]}, "notes_on_the_results": {"known_limit": "Where our DFT code holds a lanthanide's 4f shell in the core, it uses pslibrary's PAW files with an added f projector. That projector was set by agreement with VASP, so a repeat in VASP isn't wholly independent. "}, "run_times": ["melt and quench of 2 cells with the learned potential PET-MAD, 64 runs (164 atoms): 2,383 to 6,488 s each on 4 vCPUs (AMD EPYC, Intel Xeon).", "r²SCAN relaxation in our DFT code, 128 runs (164 atoms): 178 to 1,226 s each on 16 vCPUs (AMD EPYC, Intel Xeon).", "HSE06 single point in our DFT code, 4 runs (164 atoms): 500 to 1,017 s each on 16 vCPUs (AMD EPYC, Intel Xeon)."]}